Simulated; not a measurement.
{"formula": "LaYGe3", "space_group": "Cmcm", "property": "relaxed structure and formation energy", "method": {"name": "r²SCAN", "program": "dft", "known_error": "On alloys and other crystals with few anions or none in our tests, it missed measured formation enthalpies by 0.05 eV per atom and volumes by 1.5% on average. Its competing phases and elements may have used any of our builds. Put on one zero, their energies agreed within 0.13 meV per atom in nine of ten, but about one magnetic run in fifty ended in another state."}, "notes": ["A learned potential took the relaxation's first steps, and DFT finished it. No distortion of lower symmetry was looked for, except any that an order of spins or orbitals brings, so the crystal may be unstable against one.", "The hull is built from a list of measured and predicted phases of these elements, in the same method. Most of those were relaxed by a learned potential and then loosely by DFT, which in a few left the potential's cell as it was.", "In our tests the cohesive energies of 22 transition metals missed by 0.4 eV per atom on average, and a compound carries its elements' errors in proportion.", "The states at the Fermi level are averaged over about 0.1 eV.", "A label such as Ge1 counts that element's sites, in the structure's order.", "The formation energy is relative to double hcp La, hcp Y (ferromagnetic in r²SCAN, unlike the real metal; the moments lower that metal by about 40 meV per Y atom) and diamond Ge.", "Our list of phases has no other structure of this formula, so none was compared."], "values": {"formation_energy_eV_per_atom": -0.818, "energy_above_hull_meV_per_atom": 43, "cohesive_energy_eV_per_atom": 4.76, "band_gap_eV": 0.0, "states_at_fermi_level_per_eV_per_atom": 0.6, "unenhanced_sommerfeld_coefficient_mJ_per_K2_per_mol_of_atoms": 1.43, "density_g_per_cm3": 6.27, "volume_Å3_per_atom": 23.6, "magnetic_order": "none", "dimensions_of_bonding": 3, "is_polar": false, "nearest_neighbours_Å": {"Ge–Ge": 2.51, "Y–Ge": 2.94, "La–Ge": 3.21}, "neighbours": {"La": "12 Ge at 3.21 to 3.77 Å, 2 La at 4.03 Å and 2 Y at 4.05 Å", "Y": "7 Ge (1 at 2.94, 4 at 3.00 and 2 at 3.02 Å)", "Ge1": "3 Ge (2 at 2.61 and 1 at 2.63 Å), 2 Y at 3.02 Å and 4 La at 3.29 Å", "Ge2": "3 Ge (2 at 2.51 and 1 at 2.63 Å) and 6 La (4 at 3.21 and 2 at 3.47 Å)", "Ge3": "2 Ge at 2.61 Å (101° apart), 5 Y (1 at 2.94 and 4 at 3.00 Å) and 2 La at 3.77 Å"}, "shortest_distances_of_other_pairs_Å": {"Y–Y": 3.89}, "lowest_mixture_of_other_formulas": [{"formula": "La3Ge5", "space_group": "Fdd2", "share_of_atoms": 0.533, "formation_energy_eV_per_atom": -0.855, "structure_is_from": "the Materials Project"}, {"formula": "Y2Ge3", "space_group": "Fmmm", "share_of_atoms": 0.333, "formation_energy_eV_per_atom": -0.826, "structure_is_from": "our own calculations"}, {"formula": "YGe", "space_group": "Cmcm", "share_of_atoms": 0.133, "formation_energy_eV_per_atom": -0.977, "structure_is_from": "the Materials Project"}], "energy_above_that_mixture_meV_per_atom": 43}, "structure": {"cell": {"a": 4.356, "b": 26.893, "c": 4.029}, "sites": [["La", "4c", 0, 0.0729, 0.25], ["Y", "4c", 0, 0.7967, 0.25], ["Ge", "4c", 0, 0.3746, 0.25], ["Ge", "4c", 0, 0.4723, 0.25], ["Ge", "4c", 0, 0.6873, 0.25]], "relaxed_in": "r²SCAN", "before_relaxation": {"source": "a calculated one from the Alexandria database", "space_group": "Cmcm", "cell": {"a": 4.348, "b": 27.088, "c": 4.043}, "sites": [["La", "4c", 0, 0.0736, 0.25], ["Y", "4c", 0, 0.7962, 0.25], ["Ge", "4c", 0, 0.3746, 0.25], ["Ge", "4c", 0, 0.4722, 0.25], ["Ge", "4c", 0, 0.6873, 0.25]]}}, "notes_on_the_results": {"notes": ["No lower state came from starting with parallel or opposed spins."]}, "run_times": {"relaxation_and_ground_state": ["The learned potential PET-MAD, first guess at the structure, which DFT may not use (10 atoms): 15 s on 4 vCPUs (AMD EPYC).", "r²SCAN single point, 10 runs (10 atoms): from 11 s (160 k-points, light settings) to 30 s (140 k-points, spin-polarised, light settings) on 4 vCPUs (AMD EPYC), summing to 3.2 min.", "r²SCAN single point, 4 runs (20 atoms, spin-polarised, light settings): from 13 s (70 k-points) to 22 s (98 k-points) on 16 vCPUs (AMD EPYC), summing to 64 s.", "r²SCAN relaxation (10 atoms, 168 k-points, 7 steps): 14 s on 16 vCPUs (AMD EPYC).", "r²SCAN single point with band energies (10 atoms, 196 k-points, bands at 168 k-points): 12 s on 16 vCPUs (AMD EPYC).", "Together these used 38 vCPU-minutes."]}}